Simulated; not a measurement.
{"property": "formation energy and charge levels of a defect in a 2D semiconductor or insulator", "host": "monolayer InSe (GaSe type)", "formula": "InSe", "defect": "an adatom of N", "symbol": "N_ad", "series": ["Adatoms on monolayer InSe, with what is put in changing", "Monolayers with N as an adatom, with the host changing"], "method": "Plane-wave PAW DFT in our DFT code, on a free-standing monolayer that repeats only in its plane, with no symmetry and no vibrations. r²SCAN+rVV10 made 139 rough relaxations in a cell of 36 sites at one k-point, from different sites, remade bonds, random moves and net spins, and from the lowest neutral shapes among 120 relaxations in the learned potential PET-MAD and in another. r²SCAN+rVV10 relaxed the lowest few at each charge in the main cell of 144 sites at Γ, and HSE06, which has no dispersion here, relaxed the lowest few of those, and each charge's shape at the next. r²SCAN+rVV10 also tried HSE06's lowest. rev-vdW-DF2 relaxed only r²SCAN+rVV10's lowest, or failing that HSE06's. Each of these three functionals has its own lattice, which is held. Forces were brought under 0.025 eV/Å. The charges from −2 to +2 were tried. The screened hybrid is a single point on HSE06's structure. It is r²SCAN with a share of exact exchange that follows the sheet's calculated screening, from 14% at short range to 100% at long range. Spin–orbit coupling is only in the values that name it, which are single points with any moment along the normal. Each listed charge's lowest state in the main cell was tested by our DFT code's search for lower electronic states. A charged cell is corrected to a lone defect by our own form of the dielectric-slab correction (after Komsa and others, Phys. Rev. X 4, 031044), with r²SCAN+rVV10's static polarisabilities and the far atoms' potentials.", "lab_check_and_known_error": "This kind missed its lab check for levels, sites and ionisation energies, and passed it for the type of doping. The levels were measured by tunnelling in Mo and W dichalcogenides on substrates, while these sheets are free, and are themselves uncertain by 0.1 to 0.35 eV. With spin–orbit shifts added, HSE06's one-electron levels missed 21 measured depths by 0.30 eV on average (14% of the gap, against a mark of 10%), mostly by being shallower, and ordered 87% of clearly different pairs rightly. Its charge transition levels missed 12 by 0.29 eV (15%), the screened hybrid's by 0.27 (14%), and both ordered only 55% rightly. HSE06 had the measured type of doping in 24 of 26 cases, and the site, shape or spin in 10 of 14, some of them measured on thicker crystals, and two hosts' ionisation energies missed by 3% on average. Before doubtful measurements were set aside those were 25 of 29, 10 of 15 and, for three hosts, 6%. No formation energy was checked against a measurement. In r²SCAN+rVV10, and mostly in Mo and W dichalcogenides, a cell about twice as large moved formation energies and levels by 0.02 eV on average (under 1% of the mean energy or gap), though a shallow carrier's can move by 0.2. In that functional VASP repeated 49 formation energies to 0.02 eV on average (0.7% of their mean size), and 99 levels to under 0.01 eV (0.3% of the gap). In 59 cases from across this kind, a search with three times the starts found an HSE06 state that was over 0.1 eV lower (4% of a typical gap) at 10 of 195 charges, by up to 0.85 eV, though at none in a Mo or W dichalcogenide.", "definitions": "A defect counts as named while its guests stay near their sites and no other atom leaves its own by most of a bond. Other defects of the same atoms, such as swaps, weren't searched in full. Charge transition levels are thermodynamic, between the lowest shapes and spins found at each charge, and include the weakly screened energy of charging a sheet in vacuum. Of the band gaps, only the screened hybrid's and G₀W₀'s have that energy too, so a level just beyond another method's edge (a negative depth) can be inside a free sheet's gap. The screened hybrid's depths can be a few tenths of an eV too large, as its gap is mostly wider than G₀W₀'s and lacks spin–orbit coupling. A substrate or a dielectric would narrow the gap, and make donors and acceptors shallower. A carrier spreads over the cell if its mean weight on the outer half of the atoms is over 60% of that on all. A charge that is only such a carrier isn't counted, and a method that doesn't hold a charge has no value for its levels. A defect that is positive at mid-gap acts as a donor, and one that is negative as an acceptor, while a neutral one may still be a deep trap. There two charges are given where a level lies within 0.1 eV, and a neutral defect's spread carrier counts as given up. The screening length is 2π times the in-plane polarisability. One-electron levels are Kohn–Sham eigenvalues above that method's valence band, aligned by the far atoms with no charge correction. They're among the ten bands on either side of the last filled one, less those that spread over the cell. Without spin or spin–orbit coupling each holds two electrons. HSE06's solid reservoirs have r²SCAN+rVV10's cells, which are scaled to its own minimum unless they hold layers, chains or molecules. In a limit that is rich in one of the host's elements, the monolayer sets the other's, and no further compound is considered. A method in which the monolayer is unstable against its elements has no such limits. Heights count from the bent sheet, and nearest atoms are in Å from the defect's middle, with z along the normal. Moments are Hirshfeld's. A small v is a vacancy.", "notes": ["In HSE06 and r²SCAN+rVV10 neutral N_ad is metastable, since the same atoms are lower as another defect, which is described at the end. No barrier between them was calculated, and no other neutral value is of that form.", "In r²SCAN+rVV10 the level to the charge +2 lies well inside the valence band, and isn't listed.", "In r²SCAN+rVV10 the level to the charge -2 lies well inside the conduction band, and isn't listed."], "host_values": {"lattice_constants_Å": {"HSE06": [4.039], "r²SCAN+rVV10": [4.007], "rev-vdW-DF2": [4.049]}, "bonds_in_HSE06_Å": {"In–Se": [2.65], "In–In": [2.8]}, "band_gap_eV": {"HSE06": 2.27, "screened hybrid": 3.18, "r²SCAN+rVV10": 2.07, "rev-vdW-DF2": 1.46, "r²SCAN+rVV10 with spin–orbit coupling": 2.05, "G₀W₀ from r²SCAN, on HSE06's structure": 3.02}, "valence_band_from_the_vacuum_eV": {"HSE06": -6.43, "screened hybrid": -6.95, "r²SCAN+rVV10": -6.27, "rev-vdW-DF2": -6.16, "r²SCAN+rVV10 with spin–orbit coupling": -6.24}, "static_screening_length_in_r²SCAN+rVV10_Å": 40.1, "carriers_trapped_by_the_perfect_sheet": {"about": "In the same cells and methods, the sheet with no defect was searched for a pair of holes or of electrons that traps itself, from joined atoms and broken bonds, and in HSE06 for a single carrier, from a few distortions. A positive depth means that they are lower trapped than in the band, and a negative one that the state is metastable. No barrier to trapping was calculated, and none of this was checked against a measurement.", "states": [{"carriers": "a hole", "structure_in_HSE06": "No bond is made or broken. The largest moment is 0.09 μB, on Se.", "transition": "(+1/0)", "above_the_valence_band_eV": {"HSE06": -0.24, "screened hybrid": 0.2}}, {"carriers": "two holes", "structure_in_HSE06": "One In lies 1.09 Å outwards from a site of In, with 3 Se at 2.52 Å. One In lies 1.09 Å outwards from a site of In, with 3 Se at 2.52 Å. Those two sites are 2.80 Å apart, one above the other.", "transition": "(+2/0)", "above_the_valence_band_eV": {"HSE06": -0.41, "screened hybrid": -0.05, "r²SCAN+rVV10": -0.74}}]}, "formation_energy_eV_per_formula_unit": {"HSE06": -1.29, "r²SCAN+rVV10": -1.2, "rev-vdW-DF2": -0.89}}, "formation_energy_when_neutral_eV": {"caution": "Some of these results are doubtful; see the notes after them.", "from N₂ gas": {"HSE06": 3.9, "r²SCAN+rVV10": 3.67, "rev-vdW-DF2": 3.55}, "notes_on_the_results": {"caution": ["At the charge 0 the same atoms were 1.1 eV lower as another defect, in HSE06, which isn't counted."]}}, "energy_released_as_the_free_neutral_atom_joins_the_sheet_eV": {"HSE06": 1.0, "r²SCAN+rVV10": 1.12, "rev-vdW-DF2": 1.61}, "charge_with_the_Fermi_level_at_mid_gap": {"HSE06": "0", "screened hybrid": "0", "r²SCAN+rVV10": "0", "rev-vdW-DF2": "0"}, "charges_stable_within_the_gap": {"HSE06": [1, 0, -1], "screened hybrid": [1, 0, -1]}, "charge_transition_levels": [{"transition": "(+1/0)", "caution": "Some of these results are doubtful; see the notes after them.", "from_the_vacuum_eV": {"HSE06": -6.02, "screened hybrid": -6.07, "r²SCAN+rVV10": -6.06, "rev-vdW-DF2": -6.08, "r²SCAN+rVV10 with spin–orbit coupling": -6.05}, "above_the_valence_band_eV": {"HSE06": 0.42, "screened hybrid": 0.88, "r²SCAN+rVV10": 0.21, "rev-vdW-DF2": 0.07, "r²SCAN+rVV10 with spin–orbit coupling": 0.19}, "below_the_conduction_band_eV": {"HSE06": 1.85, "screened hybrid": 2.3, "r²SCAN+rVV10": 1.86, "rev-vdW-DF2": 1.39, "r²SCAN+rVV10 with spin–orbit coupling": 1.86}, "notes_on_the_results": {"caution": ["At the charge +1 the same atoms were 0.5 eV lower as another defect, in HSE06, which isn't counted. At the charge 0 the same atoms were 1.1 eV lower as another defect, in HSE06, which isn't counted."]}}, {"transition": "(0/-1)", "caution": "Some of these results are doubtful; see the notes after them.", "from_the_vacuum_eV": {"HSE06": -4.33, "screened hybrid": -4.33, "r²SCAN+rVV10": -4.37, "rev-vdW-DF2": -4.65, "r²SCAN+rVV10 with spin–orbit coupling": -4.37}, "above_the_valence_band_eV": {"HSE06": 2.11, "screened hybrid": 2.62, "r²SCAN+rVV10": 1.9, "rev-vdW-DF2": 1.5, "r²SCAN+rVV10 with spin–orbit coupling": 1.87}, "below_the_conduction_band_eV": {"HSE06": 0.16, "screened hybrid": 0.56, "r²SCAN+rVV10": 0.17, "rev-vdW-DF2": -0.04, "r²SCAN+rVV10 with spin–orbit coupling": 0.17}, "notes_on_the_results": {"caution": ["At the charge 0 the same atoms were 1.1 eV lower as another defect, in HSE06, which isn't counted. At the charge -1 the same atoms were 1.0 eV lower as another defect, in HSE06, which isn't counted."]}}], "agreement_of_the_methods": "HSE06, r²SCAN+rVV10 and rev-vdW-DF2 agree on the sign of the formation energy from the elements, and span 0.35 eV, or 9% of the largest. HSE06, screened hybrid, r²SCAN+rVV10 and rev-vdW-DF2 agree on its charge at mid-gap. From the vacuum, the 4 functionals' (+1/0) levels span 0.06 eV, or 3% of HSE06's gap. From the vacuum, the 4 functionals' (0/-1) levels span 0.32 eV, or 14% of HSE06's gap.", "states": [{"charge": 1, "method": "HSE06", "net_spin_μB": 2, "structure": "One N lies 2.55 Å from the sheet's middle plane, with 1 Se at 1.71 Å and 1 In at 2.17 Å. Of the host's atoms, these have drawn apart: In–Se from 2.65 to 3.83 Å.", "largest_moments_μB": ["N 1.15", "Se 0.47", "In 0.06", "In 0.06"], "Bader_charges_e": ["N -0.90"], "one_electron_levels_in_the_gap_eV": {"HSE06": ["1.49: down, empty, 46% on N, 32% on Se, 22% on In", "1.53: down, empty, 50% on N, 33% on Se, 17% on In"], "r²SCAN+rVV10 with spin–orbit coupling": ["0.94: empty", "1.01: empty"]}, "charge_correction_eV": 0.69, "nearest_atoms": ["N 0.00 0.00 2.57", "Se 1.43 -0.84 3.00", "In -1.58 0.90 1.38", "Se -1.31 3.14 2.70", "Se -3.38 -0.45 2.70", "In 3.14 0.78 1.38", "In 0.89 -3.12 1.38"]}, {"charge": 0, "method": "HSE06", "net_spin_μB": 1, "structure": "One N lies 0.52 Å beyond the sheet's outer plane of atoms, with 1 Se at 1.79 Å and 1 In at 2.12 Å. Of the host's atoms, these have drawn apart: In–Se from 2.65 to 3.48 Å.", "largest_moments_μB": ["N 0.73", "Se 0.09"], "Bader_charges_e": ["N -0.94"], "one_electron_levels_in_the_gap_eV": {"HSE06": ["0.00: up, filled, 66% on Se, 34% on In", "0.05: up, filled, 51% on Se, 30% on In, 19% on N", "0.00: down, filled, 66% on Se, 34% on In", "0.26: down, filled, 40% on Se, 33% on N, 27% on In", "2.25: down, empty, 50% on N, 25% on In, 25% on Se"], "r²SCAN+rVV10 with spin–orbit coupling": ["0.00 (×2): filled", "0.13: filled", "0.37: filled", "1.73: empty"]}, "nearest_atoms": ["N 0.00 0.00 3.25", "Se 1.52 -0.94 3.14", "In -1.19 0.64 1.62", "Se -1.16 3.04 2.73", "Se -3.25 -0.60 2.73", "In 3.09 0.50 1.46", "In 1.06 -3.00 1.45"]}, {"charge": -1, "method": "HSE06", "net_spin_μB": 0, "structure": "One N lies 0.58 Å beyond the sheet's outer plane of atoms, with 1 Se at 1.75 Å and 1 In at 2.03 Å. Of the host's atoms, these have drawn apart: In–Se from 2.65 to 3.30 Å. The sheet bends by 0.2 Å across the cell.", "Bader_charges_e": ["N -1.22"], "one_electron_levels_in_the_gap_eV": {"HSE06": ["0.09 (×2): filled, 66% on Se, 34% on In", "0.93: filled, 36% on N, 34% on Se, 29% on In", "1.28: filled, 54% on N, 27% on Se, 19% on In"], "r²SCAN+rVV10 with spin–orbit coupling": ["0.01 (×2): filled", "0.09 (×4): filled", "0.94 (×2): filled", "1.44 (×2): filled"]}, "charge_correction_eV": 0.7, "nearest_atoms": ["N 0.00 0.00 3.42", "Se 1.51 -0.86 3.20", "In -1.10 0.64 1.84", "Se -3.29 -0.55 2.81", "Se -1.15 3.15 2.81", "In 1.15 -2.92 1.59", "In 3.11 0.49 1.59"]}], "lowest_neutral_shapes_of_the_search": [{"method": "r²SCAN+rVV10, roughly, in the small cell", "above_the_lowest_eV": 0.0, "net_spin_μB": 1, "structure": "One N lies 0.65 Å beyond the sheet's outer plane of atoms, with 1 Se at 1.78 Å and 1 In at 2.12 Å. Of the host's atoms, these have drawn apart: In–Se from 2.64 to 3.39 Å."}, {"method": "r²SCAN+rVV10, roughly, in the small cell", "above_the_lowest_eV": 0.74, "net_spin_μB": 3, "structure": "One N lies 2.54 Å beyond the sheet's outer plane of atoms, in line with a site of In along the normal, with 3 Se at 3.41 (×2) and 3.47 Å and 1 In at 3.79 Å. No covalent bond's length joins the N to the sheet."}, {"method": "r²SCAN+rVV10, roughly, in the small cell", "above_the_lowest_eV": 0.74, "net_spin_μB": 3, "structure": "One N lies 2.53 Å beyond the sheet's outer plane of atoms, in a hollow, with 3 Se at 3.37, 3.39 and 3.49 Å. No covalent bond's length joins the N to the sheet."}, {"method": "r²SCAN+rVV10, roughly, in the small cell", "above_the_lowest_eV": 0.85, "net_spin_μB": 1, "structure": "One N lies 1.59 Å beyond the sheet's outer plane of atoms, leaning from its nearest atom, with 1 Se at 1.75 Å."}], "the_same_neutral_atoms_as_another_defect": {"lower_by_eV": {"HSE06": 1.06, "r²SCAN+rVV10": 1.16}, "method": "HSE06", "net_spin_μB": 1, "structure": "One N lies in the sheet's middle plane, bridging two atoms, with 2 In at 2.08 Å. Of the host's atoms, these have drawn apart: In–In from 2.80 to 3.78 Å."}, "run_times": ["r²SCAN+rVV10 single point in our DFT code (36 atoms): 12 s on 4 vCPUs (AMD EPYC).", "r²SCAN+rVV10 rough relaxations of the search, up to eight in turn, in our DFT code, 27 runs (37 atoms): 41 to 3,202 s each on 4 vCPUs (AMD EPYC, Intel Xeon).", "relaxations with a learned potential, and not DFT (37 atoms): 14 s on one shared H100.", "relaxations with the learned potential PET-MAD, and not DFT (37 atoms): 138 s on 16 vCPUs (AMD EPYC).", "r²SCAN+rVV10 single point in our DFT code, 3 runs (144 to 145 atoms): 93 to 161 s each on 16 vCPUs (AMD EPYC, Intel Xeon).", "r²SCAN+rVV10 relaxation in our DFT code, in which at least one calculation stopped for want of memory, 9 runs (145 atoms): 136 to 607 s each on 16 vCPUs (AMD EPYC, Intel Xeon).", "r²SCAN+rVV10 relaxation in our DFT code, 2 runs (145 atoms): 375 to 450 s each on 60 vCPUs (Intel Xeon).", "r²SCAN+rVV10 relaxation in our DFT code, 3 runs (145 atoms): 17 to 20 s each on one H200.", "r²SCAN+rVV10 relaxation in our DFT code, 5 runs (145 atoms): 200 to 1,307 s each on 16 vCPUs (AMD EPYC, Intel Xeon).", "HSE06 single point in our DFT code (144 atoms): 19 s on one H100.", "HSE06 relaxation in our DFT code, 12 runs (145 atoms): 19 to 63 s each on one H200.", "r²SCAN+rVV10 relaxation in our DFT code, 4 runs (145 atoms): 17 to 32 s each on one H100.", "r²SCAN+rVV10 search for a lower electronic state in our DFT code (145 atoms): 466 s on 16 vCPUs (AMD EPYC).", "HSE06 search for a lower electronic state in our DFT code, 3 runs (145 atoms): 70 to 79 s each on one H200.", "HSE06 relaxation in our DFT code, in which at least one calculation stopped for want of memory (145 atoms): 1,644 s on 16 vCPUs (AMD EPYC).", "HSE06 relaxation in our DFT code (145 atoms): 584 s on 60 vCPUs (AMD EPYC).", "HSE06 relaxation in our DFT code (145 atoms): 693 s on 16 vCPUs (AMD EPYC).", "HSE06 search for a lower electronic state in our DFT code (145 atoms): 2,045 s on 32 vCPUs (AMD EPYC).", "r²SCAN+rVV10 search for a lower electronic state in our DFT code, in which at least one calculation stopped for want of memory, 3 runs (145 atoms): 198 to 289 s each on 16 vCPUs (AMD EPYC, Intel Xeon).", "r²SCAN+rVV10 search for a lower electronic state in our DFT code (145 atoms): 214 s on 60 vCPUs (AMD EPYC).", "screened hybrid single point in our DFT code (144 atoms): 60 s on one H200.", "screened hybrid single point with a search for a lower electronic state in our DFT code (145 atoms): 234 s on one H100.", "rev-vdW-DF2 single point in our DFT code (144 atoms): 96 s on 16 vCPUs (AMD EPYC).", "rev-vdW-DF2 relaxation with a search for a lower electronic state in our DFT code, 3 runs (145 atoms): 167 to 1,232 s each on 16 vCPUs (AMD EPYC, Intel Xeon).", "r²SCAN+rVV10 spin–orbit single point in our DFT code (144 atoms): 19 s on one H200.", "r²SCAN+rVV10 spin–orbit single point with a search for a lower electronic state in our DFT code (145 atoms): 67 s on one H100.", "r²SCAN+rVV10 single point in our DFT code, in which at least one calculation stopped for want of memory, 2 runs (145 atoms): 241 to 253 s each on 16 vCPUs (Intel Xeon).", "r²SCAN+rVV10 single point in our DFT code (145 atoms): 15 s on one H100.", "r²SCAN+rVV10 search for a lower electronic state in our DFT code, 2 runs (145 atoms): 18 to 21 s each on one H200.", "screened hybrid single point with a search for a lower electronic state in our DFT code, 2 runs (145 atoms): 111 to 232 s each on one H200.", "r²SCAN+rVV10 spin–orbit single point with a search for a lower electronic state in our DFT code, 2 runs (145 atoms): 21 to 62 s each on one H200.", "r²SCAN+rVV10 single point in our DFT code (145 atoms): 16 s on one H200."]}